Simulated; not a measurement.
{"title": "Ta dissolved in Mo₃Si", "series": ["Guests in Mo₃Si, between the sites", "Guests in Mo₃Si, on the Mo site", "Guests in Mo₃Si, on the Si site", "Ta in silicides, between the sites", "Ta in silicides, on a metal's site", "Ta in silicides, on a non-metal's site"], "method": "Plane-wave PAW DFT in our DFT code, in a neutral periodic cell of the ideal crystal, of fixed size, at 0 K, with no zero-point energy or spin–orbit coupling. The learned potential PET-MAD-S 1.6 proposed starting structures, and gives none of the values. r²SCAN relaxed them with quicker settings: a 2×2×2 k-mesh, a smearing of 0.2 eV, coarser grids, larger cores for a host's late metals, and plane waves that fade out around 390 eV. r²SCAN's energies are single points at those structures, on a 5×5×5 mesh (interpolated from a coarser one) with that cutoff at 450 eV and a search for lower electronic and magnetic states, and are extrapolated from a smearing of 0.1 eV to none. PBEsol, RPBE and optB86b-vdW gave single points on the coarse mesh, with spin only where r²SCAN has moments and with those structures stretched to each one's own lattice, and take r²SCAN's correction for the mesh. Tantalum has 13 valence electrons.", "definitions": "A solution energy is that of putting one guest atom in the crystal, and is positive where that costs energy. The guest comes from body-centred cubic Ta. A removed host atom goes to a reservoir at either of two limits. Each is where the host meets that pure element (body-centred cubic Mo; diamond-cubic Si) or, if that comes first, where the other element's vacancies cost nothing. Each method has its own limits, which are named as in r²SCAN. These are outer bounds, which ignore antisites, the host's other compounds and any that the guest would form. A relaxation volume is by how much the defect would swell a free crystal, from the cell's pressure. The strain energy is roughly what that swelling would take off the solution energy, and hasn't been taken off. A route's highest saddle includes the making of any vacancy, and so is its activation energy in equilibrium, along its easiest direction. Routes and sites that aren't listed aren't compared, and may be lower.", "known_errors": "These solution energies haven't been checked against measurements. Interstitials' barriers in compounds haven't been checked against measurements. In compounds, activation energies were on average 51% off the measured ones, and 9 of 10 were too high. That misses our mark for the values. In tests, a final mesh 1.6 times as dense moved 9 solution energies by 0.03 eV on average (0.9% of their size, and 0.06 eV at most). Cells of twice the size moved 15 solution energies by 0.05 eV on average (1.4% of their size, and 0.19 eV at most). VASP in our DFT code's place moved 9 solution energies by 0.01 eV on average (0.3% of their size, and 0.03 eV at most).", "doubts": ["Some of these results are doubtful; see the notes after them."], "host": {"name": "Mo₃Si", "structure": "Cr₃Si type (A15)", "space_group": "Pm-3n (223)", "r²SCAN lattice constants, Å": [4.884, 4.884, 4.884], "r²SCAN bulk modulus, GPa": 264, "supercell": "128 sites, at least 13.81 Å from their images", "formation energy, eV per atom": {"r²SCAN": -0.33, "PBEsol": -0.37, "RPBE": -0.31, "optB86b-vdW": -0.31}, "r²SCAN mean Bader charges, e": {"Mo": 0.21, "Si": -0.62}, "r²SCAN chemical potentials, in eV from the pure elements'": {"Mo-rich": {"Mo": 0.0, "Si": -1.32}, "Si-rich": {"Mo": -0.44, "Si": 0.0}}}, "sites": {"on the Mo site": {"solution energy, eV": {"against pure Mo": {"r²SCAN": -0.26, "PBEsol": -0.2, "RPBE": -0.18, "optB86b-vdW": -0.2}, "Mo-rich": {"r²SCAN": -0.26, "PBEsol": -0.2, "RPBE": -0.18, "optB86b-vdW": -0.2}, "Si-rich": {"r²SCAN": -0.7, "PBEsol": -0.69, "RPBE": -0.59, "optB86b-vdW": -0.61}}, "agreement": "r²SCAN, PBEsol, RPBE and optB86b-vdW put its value against pure Mo from -0.26 to -0.18 eV, a spread of 31% of r²SCAN's value.", "in r²SCAN": {"guest's nearest atoms' distances, Å": {"Mo": [2.47, 2.47, 2.99, 2.99, 2.99, 2.99, 3.0, 3.0, 3.0, 3.0], "Si": [2.74, 2.74, 2.74, 2.74]}, "guest's Bader charge, e": 0.8, "guest's Bader volume, Å³": 13.7, "guest's moment, μB": 0.0, "relaxation volume, Å³": 2.3, "those distances in the perfect crystal, Å": {"Mo": [2.44, 2.44, 2.99, 2.99, 2.99, 2.99, 2.99, 2.99, 2.99, 2.99], "Si": [2.73, 2.73, 2.73, 2.73]}, "guest's distance from the site, Å": 0.0, "largest move of a host atom, Å": 0.03, "strain energy of the fixed cell, eV": 0.0, "atoms around the guest (x y z from it, Å)": "Mo 2.47 0.00 0.00; Mo -2.47 0.00 0.00; Si 1.23 2.45 0.00; Si 1.23 -2.45 0.00; Si -1.23 0.00 2.45; Si -1.23 0.00 -2.45; Mo -1.22 -2.45 -1.22; Mo -1.22 2.45 -1.22; Mo -1.22 -2.45 1.22; Mo -1.22 2.45 1.22; Mo 1.22 1.22 -2.45; Mo 1.22 -1.22 2.45; Mo 1.22 -1.22 -2.45; Mo 1.22 1.22 2.45"}}, "on the Si site": {"solution energy, eV": {"against pure Si": {"r²SCAN": 2.0, "PBEsol": 2.17, "RPBE": 1.84, "optB86b-vdW": 1.87}, "Mo-rich": {"r²SCAN": 0.67, "PBEsol": 0.69, "RPBE": 0.61, "optB86b-vdW": 0.65}, "Si-rich": {"r²SCAN": 2.0, "PBEsol": 2.17, "RPBE": 1.84, "optB86b-vdW": 1.87}}, "agreement": "r²SCAN, PBEsol, RPBE and optB86b-vdW put its value against pure Si from 1.84 to 2.17 eV, a spread of 16% of r²SCAN's value.", "in r²SCAN": {"guest's nearest atoms' distances, Å": {"Mo": [2.78, 2.78, 2.78, 2.78, 2.79, 2.79, 2.79, 2.79, 2.79, 2.79, 2.79, 2.79]}, "guest's Bader charge, e": 0.61, "guest's Bader volume, Å³": 14.3, "guest's moment, μB": 0.0, "relaxation volume, Å³": 8.2, "those distances in the perfect crystal, Å": {"Mo": [2.73, 2.73, 2.73, 2.73, 2.73, 2.73, 2.73, 2.73, 2.73, 2.73, 2.73, 2.73]}, "guest's distance from the site, Å": 0.0, "largest move of a host atom, Å": 0.06, "strain energy of the fixed cell, eV": 0.03, "atoms around the guest (x y z from it, Å)": "Mo 1.23 0.00 2.50; Mo -1.23 0.00 -2.50; Mo 1.23 0.00 -2.50; Mo -1.23 0.00 2.50; Mo 0.00 -2.50 1.23; Mo -2.50 -1.23 0.00; Mo 2.50 1.23 0.00; Mo 0.00 2.50 1.23; Mo 0.00 2.50 -1.23; Mo 0.00 -2.50 -1.23; Mo -2.50 1.23 0.00; Mo 2.50 -1.23 0.00"}}, "added, as an interstitial": {"solution energy, eV": {"r²SCAN": 7.29, "PBEsol": 7.23, "RPBE": 6.65, "optB86b-vdW": 6.86}, "agreement": "r²SCAN, PBEsol, RPBE and optB86b-vdW put it from 6.65 to 7.29 eV, a spread of 9% of r²SCAN's value.", "in r²SCAN": {"form": "The guest is on a site of Mo, 0.08 Å from its centre. Empty or shared site: Mo (2.9 Å from the guest). An atom of Mo (2.8 Å from the guest) stands on a site of Si. An atom of Si (2.9 Å from the guest) lies off the sites, 2.29 Å from an atom of Mo. An atom of Mo (3.5 Å from the guest) lies off the sites, 2.29 Å from an atom of Si.", "guest's nearest atoms' distances, Å": {"Mo": [2.51, 2.54, 2.77, 2.96, 3.01, 3.03, 3.04, 3.06, 3.06, 3.07], "Si": [2.7, 2.75, 2.8, 2.87]}, "guest's Bader charge, e": 0.88, "guest's Bader volume, Å³": 13.9, "guest's moment, μB": 0.0, "relaxation volume, Å³": 28.4, "atoms around the guest (x y z from it, Å)": "Mo -2.51 0.00 0.11; Mo 2.54 0.11 0.18; Si -1.49 0.17 -2.25; Si 1.22 2.46 0.06; Mo 1.21 -2.49 0.15; Si -1.23 0.01 2.51; Si 1.92 -1.19 -1.77; Mo 1.24 1.17 -2.42; Mo -1.25 2.49 -1.15; Mo -1.23 2.45 1.30; Mo -1.29 -2.42 1.31; Mo -1.39 -2.48 -1.13; Mo 1.20 1.25 2.53; Mo 1.21 -1.18 2.56; Mo 0.19 -1.21 -3.28", "strain energy of the fixed cell, eV": 0.36}}}, "compared": {"Mo-rich": {"lowest of these sites": {"r²SCAN": "Mo site", "PBEsol": "Mo site", "RPBE": "Mo site", "optB86b-vdW": "Mo site"}, "each route's highest saddle over the guest on its lowest site, eV": {"as an interstitial": {"r²SCAN": 9.66, "PBEsol": 9.42, "RPBE": 8.9, "optB86b-vdW": 9.04}, "by Mo vacancies": {"r²SCAN": 5.53, "PBEsol": 5.57, "RPBE": 5.04, "optB86b-vdW": 5.24}}, "lowest of these routes": {"r²SCAN": "by Mo vacancies", "PBEsol": "by Mo vacancies", "RPBE": "by Mo vacancies", "optB86b-vdW": "by Mo vacancies"}}, "Si-rich": {"lowest of these sites": {"r²SCAN": "Mo site", "PBEsol": "Mo site", "RPBE": "Mo site", "optB86b-vdW": "Mo site"}, "each route's highest saddle over the guest on its lowest site, eV": {"as an interstitial": {"r²SCAN": 10.1, "PBEsol": 9.92, "RPBE": 9.31, "optB86b-vdW": 9.45}, "by Mo vacancies": {"r²SCAN": 5.09, "PBEsol": 5.07, "RPBE": 4.63, "optB86b-vdW": 4.84}}, "lowest of these routes": {"r²SCAN": "by Mo vacancies", "PBEsol": "by Mo vacancies", "RPBE": "by Mo vacancies", "optB86b-vdW": "by Mo vacancies"}}}, "notes_on_the_results": {"doubts": ["The route by Mo vacancies has doubts, which its own record lists."]}, "run_times": ["r²SCAN relaxation of the perfect supercell, in our DFT code (128 atoms): 153 s on 16 vCPUs (Intel Xeon).", "r²SCAN single points at the full cutoff, on the fine mesh with a search for lower electronic states, and on the coarse mesh, in our DFT code, 8 runs (128 to 129 atoms): 42 to 50 s each on one H100.", "single points in PBEsol, RPBE, optB86b-vdW, in our DFT code, 4 runs (128 to 129 atoms): 12 to 35 s each on one H100.", "relaxations of a reference crystal or molecule in each functional, in our DFT code, 8 runs (1 to 8 atoms): 5 to 21 s each on 8 vCPUs (AMD EPYC).", "a search for single sites' forms with the learned potential PET-MAD-S 1.6, which only proposes structures, 2 runs (128 atoms): 137 to 151 s each on 4 vCPUs (AMD EPYC).", "r²SCAN relaxations of one site, in our DFT code, 2 runs (128 atoms): 222 s each on 8 vCPUs (AMD EPYC).", "a search for forms and paths with the learned potential PET-MAD-S 1.6, which only proposes structures, 2 runs (129 atoms): 2,745 to 3,361 s each on 8 vCPUs (AMD EPYC, Intel Xeon).", "a stretch of the search for the lowest path, which is many r²SCAN relaxations and elastic bands, in our DFT code (129 atoms): 878 s on one H100."]}